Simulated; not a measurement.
{"formula": "MgTe2O5", "space_group": "Pbcn", "property": "permittivity and refractive index", "units": {}, "notes": ["The starting structure is a measured one from the Crystallography Open Database, with 32 atoms in the primitive cell.", "A method without structure_from relaxed the crystal itself. Its time sums all of its runs on this crystal, with any search of magnetic orders. A method with structure_from starts from that ground state, whose runs its time leaves out, and so does one with relaxed_again_from, which then relaxes the crystal by its own method. Runs on elements and free atoms, which many crystals share, are mostly left out too. Machines differ, so like runs' times can differ severalfold. K-points are counted before symmetry."], "notes_on_several_methods": [{"methods": ["B3LYP", "HSE06", "HSE06+D3", "HSEsol", "PBE0", "r²SCAN0", "r²SCANh"], "note": "The force constants come from a coarser k-mesh than usual, and are corrected by the change that r²SCAN shows between the two."}, {"methods": ["B3LYP", "HSE06", "HSE06+D3", "HSEsol", "PBE0", "r²SCAN0", "r²SCANh"], "note": "Those differ slightly, which adds to the error of any difference between the runs, and can by itself fail a check."}], "caution": "Some of these results are doubtful; see the notes after them.", "calculated": {"the local density approximation": [{"method": "LDA", "program": "dft", "structure_from": "LDA", "calculation": "the dielectric response", "qualified_as": {"refractive index": "of the electrons alone, at long wavelengths", "birefringence": "of the electrons alone, at long wavelengths; in size"}, "caution": "Some of these results are doubtful; see the notes after them.", "values": {"static permittivity": 16.8, "electronic permittivity": 4.85, "refractive index": 2.2, "birefringence": 0.22}, "details": {"static permittivity": "a mean over directions, with 21.2 along a, 10.8 along b and 18.5 along c of the calculated Pbcn cell", "electronic permittivity": "a mean over directions, with 4.44 along a, 4.7 along b and 5.41 along c of the calculated Pbcn cell", "refractive index": "a mean over directions, with 2.11 along a, 2.17 along b and 2.33 along c of the calculated Pbcn cell"}, "vCPU_hours": 0.58, "longest_run": "LDA DFPT Γ-point phonons, permittivity and Born charges with their ground state (32 atoms, 36 k-points, further k-points of its own for the field's response): 2.2 min on 16 vCPUs (Intel Xeon)", "notes_on_the_results": {"notes": ["The k-mesh may be coarse for the vibrations. It wasn't refined further, since a small error in their forces would change the static permittivity by under 4%."]}}], "GGAs": [{"method": "BLYP", "program": "dft", "structure_from": "BLYP", "calculation": "the dielectric response", "qualified_as": {"refractive index": "of the electrons alone, at long wavelengths", "birefringence": "of the electrons alone, at long wavelengths; in size"}, "values": {"static permittivity": 15.9, "electronic permittivity": 4.27, "refractive index": 2.07, "birefringence": 0.12}, "details": {"static permittivity": "a mean over directions, with 24.5 along a, 9.04 along b and 14.3 along c of the calculated Pbcn cell", "electronic permittivity": "a mean over directions, with 4.13 along a, 4.09 along b and 4.59 along c of the calculated Pbcn cell", "refractive index": "a mean over directions, with 2.03 along a, 2.02 along b and 2.14 along c of the calculated Pbcn cell"}, "vCPU_hours": 0.57, "longest_run": "BLYP DFPT Γ-point phonons, permittivity and Born charges with their ground state (32 atoms, 36 k-points, further k-points of its own for the field's response): 2.1 min on 16 vCPUs (Intel Xeon)"}, {"method": "PBE", "program": "dft", "structure_from": "PBE", "calculation": "the dielectric response", "qualified_as": {"refractive index": "of the electrons alone, at long wavelengths", "birefringence": "of the electrons alone, at long wavelengths; in size"}, "values": {"static permittivity": 15.8, "electronic permittivity": 4.46, "refractive index": 2.11, "birefringence": 0.143}, "details": {"static permittivity": "a mean over directions, with 22.9 along a, 9.27 along b and 15.2 along c of the calculated Pbcn cell", "electronic permittivity": "a mean over directions, with 4.24 along a, 4.27 along b and 4.86 along c of the calculated Pbcn cell", "refractive index": "a mean over directions, with 2.06 along a, 2.07 along b and 2.2 along c of the calculated Pbcn cell"}, "vCPU_hours": 8.4, "longest_run": "PBE DFPT Γ-point phonons, permittivity and Born charges with their ground state (32 atoms, 36 k-points, 144-point k-mesh for the field's response in a reduced basis): 32 min on 16 vCPUs (Intel Xeon)"}, {"method": "PBEsol", "program": "dft", "structure_from": "PBEsol", "calculation": "the dielectric response", "qualified_as": {"refractive index": "of the electrons alone, at long wavelengths", "birefringence": "of the electrons alone, at long wavelengths; in size"}, "caution": "Some of these results are doubtful; see the notes after them.", "values": {"static permittivity": 16.2, "electronic permittivity": 4.71, "refractive index": 2.17, "birefringence": 0.189}, "details": {"static permittivity": "a mean over directions, with 21.8 along a, 10 along b and 16.9 along c of the calculated Pbcn cell", "electronic permittivity": "a mean over directions, with 4.38 along a, 4.55 along b and 5.21 along c of the calculated Pbcn cell", "refractive index": "a mean over directions, with 2.09 along a, 2.13 along b and 2.28 along c of the calculated Pbcn cell"}, "vCPU_hours": 0.58, "longest_run": "PBEsol DFPT Γ-point phonons, permittivity and Born charges with their ground state (32 atoms, 36 k-points, further k-points of its own for the field's response): 2.2 min on 16 vCPUs (Intel Xeon)", "notes_on_the_results": {"notes": ["The k-mesh may be coarse for the vibrations. It wasn't refined further, since a small error in their forces would change the static permittivity by under 4%."]}}, {"method": "revPBE", "program": "dft", "structure_from": "revPBE", "calculation": "the dielectric response", "qualified_as": {"refractive index": "of the electrons alone, at long wavelengths", "birefringence": "of the electrons alone, at long wavelengths; in size"}, "values": {"static permittivity": 15.5, "electronic permittivity": 4.26, "refractive index": 2.06, "birefringence": 0.126}, "details": {"static permittivity": "a mean over directions, with 23.5 along a, 8.91 along b and 13.9 along c of the calculated Pbcn cell", "electronic permittivity": "a mean over directions, with 4.12 along a, 4.07 along b and 4.59 along c of the calculated Pbcn cell", "refractive index": "a mean over directions, with 2.03 along a, 2.02 along b and 2.14 along c of the calculated Pbcn cell"}, "vCPU_hours": 0.57, "longest_run": "revPBE DFPT Γ-point phonons, permittivity and Born charges with their ground state (32 atoms, 36 k-points, further k-points of its own for the field's response): 2.1 min on 16 vCPUs (Intel Xeon)"}, {"method": "RPBE", "program": "dft", "structure_from": "RPBE", "calculation": "the dielectric response", "qualified_as": {"refractive index": "of the electrons alone, at long wavelengths", "birefringence": "of the electrons alone, at long wavelengths; in size"}, "values": {"static permittivity": 15.4, "electronic permittivity": 4.2, "refractive index": 2.05, "birefringence": 0.122}, "details": {"static permittivity": "a mean over directions, with 23.7 along a, 8.83 along b and 13.6 along c of the calculated Pbcn cell", "electronic permittivity": "a mean over directions, with 4.09 along a, 4.01 along b and 4.52 along c of the calculated Pbcn cell", "refractive index": "a mean over directions, with 2.02 along a, 2 along b and 2.12 along c of the calculated Pbcn cell"}, "vCPU_hours": 0.33, "longest_run": "RPBE DFPT Γ-point phonons, permittivity and Born charges with their ground state (32 atoms, 36 k-points, further k-points of its own for the field's response): 75 s on 16 vCPUs (AMD EPYC)"}], "GGAs with dispersion forces": [{"method": "PBE+D3", "program": "dft", "structure_from": "PBE+D3", "calculation": "the dielectric response", "qualified_as": {"refractive index": "of the electrons alone, at long wavelengths", "birefringence": "of the electrons alone, at long wavelengths; in size"}, "values": {"static permittivity": 16.0, "electronic permittivity": 4.63, "refractive index": 2.15, "birefringence": 0.176}, "details": {"static permittivity": "a mean over directions, with 21.5 along a, 9.67 along b and 16.7 along c of the calculated Pbcn cell", "electronic permittivity": "a mean over directions, with 4.35 along a, 4.44 along b and 5.11 along c of the calculated Pbcn cell", "refractive index": "a mean over directions, with 2.08 along a, 2.11 along b and 2.26 along c of the calculated Pbcn cell"}, "vCPU_hours": 2.1, "longest_run": "PBE+D3 DFPT Γ-point phonons, permittivity and Born charges with their ground state (32 atoms, 36 k-points, 192-point k-mesh for the field's response in a reduced basis): 7.9 min on 16 vCPUs (AMD EPYC)"}, {"method": "revPBE+D3", "program": "dft", "structure_from": "revPBE+D3", "calculation": "the dielectric response", "qualified_as": {"refractive index": "of the electrons alone, at long wavelengths", "birefringence": "of the electrons alone, at long wavelengths; in size"}, "values": {"static permittivity": 15.8, "electronic permittivity": 4.61, "refractive index": 2.15, "birefringence": 0.176}, "details": {"static permittivity": "a mean over directions, with 20.9 along a, 9.51 along b and 17 along c of the calculated Pbcn cell", "electronic permittivity": "a mean over directions, with 4.33 along a, 4.39 along b and 5.1 along c of the calculated Pbcn cell", "refractive index": "a mean over directions, with 2.08 along a, 2.1 along b and 2.26 along c of the calculated Pbcn cell"}, "vCPU_hours": 1.2, "longest_run": "revPBE+D3 DFPT Γ-point phonons, permittivity and Born charges with their ground state (32 atoms, 36 k-points, further k-points of its own for the field's response): 4.5 min on 16 vCPUs (Intel Xeon)"}], "meta-GGAs": [{"method": "r²SCAN", "program": "dft", "structure_from": "r²SCAN", "calculation": "the dielectric response", "qualified_as": {"refractive index": "of the electrons alone, at long wavelengths", "birefringence": "of the electrons alone, at long wavelengths; in size"}, "values": {"static permittivity": 14.6, "electronic permittivity": 4.15, "refractive index": 2.04, "birefringence": 0.131}, "details": {"static permittivity": "a mean over directions, with 21.1 along a, 8.33 along b and 14.4 along c of the calculated Pbcn cell", "electronic permittivity": "a mean over directions, with 3.97 along a, 3.97 along b and 4.51 along c of the calculated Pbcn cell", "refractive index": "a mean over directions, with 1.99 along a, 1.99 along b and 2.12 along c of the calculated Pbcn cell"}, "vCPU_hours": 0.8, "longest_run": "r²SCAN DFPT Γ-point phonons, permittivity and Born charges with their ground state (32 atoms, 36 k-points, further k-points of its own for the field's response): 3.0 min on 16 vCPUs (Intel Xeon)"}, {"method": "r²SCAN", "program": "dft", "structure_from": "r²SCAN+rVV10", "calculation": "the dielectric response", "qualified_as": {"refractive index": "of the electrons alone, at long wavelengths", "birefringence": "of the electrons alone, at long wavelengths; in size"}, "values": {"electronic permittivity": 4.22, "refractive index": 2.06, "birefringence": 0.146}, "details": {"electronic permittivity": "a mean over directions, with 4.01 along a, 4.04 along b and 4.62 along c of the calculated Pbcn cell", "refractive index": "a mean over directions, with 2 along a, 2.01 along b and 2.15 along c of the calculated Pbcn cell"}, "vCPU_hours": 0.93, "longest_run": "r²SCAN+rVV10 finite-difference Γ-point phonons with their ground state (32 atoms, 36 k-points): 3.0 min on 16 vCPUs (AMD EPYC)", "time_is_shared_with": ["r²SCAN+rVV10"]}, {"method": "r²SCAN", "program": "dft", "structure_from": "r²SCAN+D4", "calculation": "the dielectric response", "qualified_as": {"refractive index": "of the electrons alone, at long wavelengths", "birefringence": "of the electrons alone, at long wavelengths; in size"}, "values": {"electronic permittivity": 4.2, "refractive index": 2.05, "birefringence": 0.141}, "details": {"electronic permittivity": "a mean over directions, with 4 along a, 4.02 along b and 4.58 along c of the calculated Pbcn cell", "refractive index": "a mean over directions, with 2 along a, 2.01 along b and 2.14 along c of the calculated Pbcn cell"}, "vCPU_hours": 2.2, "longest_run": "r²SCAN+D4 finite-difference Γ-point phonons with their ground state (32 atoms, 36 k-points): 7.8 min on 16 vCPUs (Intel Xeon)", "time_is_shared_with": ["r²SCAN+D4"]}, {"method": "r²SCAN+D3", "program": "dft", "structure_from": "r²SCAN+D3", "calculation": "the dielectric response", "qualified_as": {"refractive index": "of the electrons alone, at long wavelengths", "birefringence": "of the electrons alone, at long wavelengths; in size"}, "values": {"static permittivity": 14.7, "electronic permittivity": 4.21, "refractive index": 2.05, "birefringence": 0.143}, "details": {"static permittivity": "a mean over directions, with 20.7 along a, 8.49 along b and 15 along c of the calculated Pbcn cell", "electronic permittivity": "a mean over directions, with 4 along a, 4.03 along b and 4.6 along c of the calculated Pbcn cell", "refractive index": "a mean over directions, with 2 along a, 2.01 along b and 2.14 along c of the calculated Pbcn cell"}, "vCPU_hours": 0.41, "longest_run": "r²SCAN+D3 DFPT Γ-point phonons, permittivity and Born charges with their ground state (32 atoms, 36 k-points, further k-points of its own for the field's response): 93 s on 16 vCPUs (AMD EPYC)"}, {"method": "r²SCAN+D4", "program": "dft", "structure_from": "r²SCAN+D4", "calculation": "the dielectric response", "values": {"static permittivity": 14.7}, "details": {"static permittivity": "a mean over directions, with 20.8 along a, 8.47 along b and 14.9 along c of the calculated Pbcn cell"}, "vCPU_hours": 2.2, "longest_run": "r²SCAN+D4 finite-difference Γ-point phonons with their ground state (32 atoms, 36 k-points): 7.8 min on 16 vCPUs (Intel Xeon)", "time_is_shared_with": ["r²SCAN"]}, {"method": "r²SCAN+rVV10", "program": "dft", "structure_from": "r²SCAN+rVV10", "calculation": "the dielectric response", "values": {"static permittivity": 14.8}, "details": {"static permittivity": "a mean over directions, with 20.6 along a, 8.53 along b and 15.2 along c of the calculated Pbcn cell"}, "vCPU_hours": 0.93, "longest_run": "r²SCAN+rVV10 finite-difference Γ-point phonons with their ground state (32 atoms, 36 k-points): 3.0 min on 16 vCPUs (AMD EPYC)", "time_is_shared_with": ["r²SCAN"]}], "hybrid functionals": [{"method": "B3LYP", "program": "dft", "structure_from": "B3LYP", "calculation": "the dielectric response", "qualified_as": {"refractive index": "of the electrons alone, at long wavelengths", "birefringence": "of the electrons alone, at long wavelengths; in size"}, "caution": "Some of these results are doubtful; see the notes after them.", "values": {"static permittivity": 14.0, "electronic permittivity": 3.8, "refractive index": 1.95, "birefringence": 0.0961}, "details": {"static permittivity": "a mean over directions, with 21.2 along a, 7.98 along b and 12.8 along c of the calculated Pbcn cell", "electronic permittivity": "a mean over directions, with 3.71 along a, 3.66 along b and 4.04 along c of the calculated Pbcn cell", "refractive index": "a mean over directions, with 1.93 along a, 1.91 along b and 2.01 along c of the calculated Pbcn cell"}, "vCPU_hours": 16, "longest_run": "B3LYP DFPT Γ-point phonons with their ground state (32 atoms, 8 k-points): 39 min on 16 vCPUs (AMD EPYC)"}, {"method": "HSE06", "program": "dft", "structure_from": "HSE06", "calculation": "the dielectric response", "qualified_as": {"refractive index": "of the electrons alone, at long wavelengths", "birefringence": "of the electrons alone, at long wavelengths; in size"}, "caution": "Some of these results are doubtful; see the notes after them.", "values": {"static permittivity": 14.2, "electronic permittivity": 3.88, "refractive index": 1.97, "birefringence": 0.107}, "details": {"static permittivity": "a mean over directions, with 21.1 along a, 8.01 along b and 13.3 along c of the calculated Pbcn cell", "electronic permittivity": "a mean over directions, with 3.75 along a, 3.73 along b and 4.16 along c of the calculated Pbcn cell", "refractive index": "a mean over directions, with 1.94 along a, 1.93 along b and 2.04 along c of the calculated Pbcn cell"}, "vCPU_hours": 24, "longest_run": "HSE06 DFPT permittivity and Born charges with their ground state (32 atoms, 12 k-points): 36 min on 32 vCPUs (Intel Xeon)"}, {"method": "HSE06+D3", "program": "dft", "structure_from": "HSE06+D3", "calculation": "the dielectric response", "qualified_as": {"refractive index": "of the electrons alone, at long wavelengths", "birefringence": "of the electrons alone, at long wavelengths; in size"}, "caution": "Some of these results are doubtful; see the notes after them.", "values": {"static permittivity": 14.4, "electronic permittivity": 4.02, "refractive index": 2.01, "birefringence": 0.131}, "details": {"static permittivity": "a mean over directions, with 20 along a, 8.34 along b and 14.7 along c of the calculated Pbcn cell", "electronic permittivity": "a mean over directions, with 3.83 along a, 3.87 along b and 4.36 along c of the calculated Pbcn cell", "refractive index": "a mean over directions, with 1.96 along a, 1.97 along b and 2.09 along c of the calculated Pbcn cell"}, "vCPU_hours": 10, "longest_run": "HSE06 DFPT permittivity and Born charges with their ground state (32 atoms, 12 k-points): 10 min on 32 vCPUs (AMD EPYC)"}, {"method": "HSEsol", "program": "dft", "structure_from": "HSEsol", "calculation": "the dielectric response", "qualified_as": {"refractive index": "of the electrons alone, at long wavelengths", "birefringence": "of the electrons alone, at long wavelengths; in size"}, "caution": "Some of these results are doubtful; see the notes after them.", "values": {"static permittivity": 14.4, "electronic permittivity": 4.01, "refractive index": 2.0, "birefringence": 0.126}, "details": {"static permittivity": "a mean over directions, with 20.6 along a, 8.34 along b and 14.3 along c of the calculated Pbcn cell", "electronic permittivity": "a mean over directions, with 3.83 along a, 3.87 along b and 4.34 along c of the calculated Pbcn cell", "refractive index": "a mean over directions, with 1.96 along a, 1.97 along b and 2.08 along c of the calculated Pbcn cell"}, "vCPU_hours": 25, "longest_run": "HSEsol DFPT Γ-point phonons with their ground state (32 atoms, 12 k-points): 29 min on 32 vCPUs (Intel Xeon)"}, {"method": "PBE0", "program": "dft", "structure_from": "PBE0", "calculation": "the dielectric response", "qualified_as": {"refractive index": "of the electrons alone, at long wavelengths", "birefringence": "of the electrons alone, at long wavelengths; in size"}, "caution": "Some of these results are doubtful; see the notes after them.", "values": {"static permittivity": 14.0, "electronic permittivity": 3.85, "refractive index": 1.96, "birefringence": 0.104}, "details": {"static permittivity": "a mean over directions, with 20.9 along a, 7.96 along b and 13.2 along c of the calculated Pbcn cell", "electronic permittivity": "a mean over directions, with 3.73 along a, 3.71 along b and 4.12 along c of the calculated Pbcn cell", "refractive index": "a mean over directions, with 1.93 along a, 1.93 along b and 2.03 along c of the calculated Pbcn cell"}, "vCPU_hours": 13, "longest_run": "PBE0 DFPT Γ-point phonons with their ground state (32 atoms, 8 k-points): 28 min on 16 vCPUs (AMD EPYC)"}, {"method": "r²SCAN0", "program": "dft", "structure_from": "r²SCAN0", "calculation": "the dielectric response", "qualified_as": {"refractive index": "of the electrons alone, at long wavelengths", "birefringence": "of the electrons alone, at long wavelengths; in size"}, "caution": "Some of these results are doubtful; see the notes after them.", "values": {"static permittivity": 13.7, "electronic permittivity": 3.73, "refractive index": 1.93, "birefringence": 0.101}, "details": {"static permittivity": "a mean over directions, with 20.6 along a, 7.52 along b and 13 along c of the calculated Pbcn cell", "electronic permittivity": "a mean over directions, with 3.62 along a, 3.59 along b and 3.99 along c of the calculated Pbcn cell", "refractive index": "a mean over directions, with 1.9 along a, 1.9 along b and 2 along c of the calculated Pbcn cell"}, "vCPU_hours": 31, "longest_run": "r²SCAN0 DFPT Γ-point phonons with their ground state (32 atoms, 12 k-points): 48 min on 32 vCPUs (Intel Xeon)"}, {"method": "r²SCANh", "program": "dft", "structure_from": "r²SCANh", "calculation": "the dielectric response", "qualified_as": {"refractive index": "of the electrons alone, at long wavelengths", "birefringence": "of the electrons alone, at long wavelengths; in size"}, "caution": "Some of these results are doubtful; see the notes after them.", "values": {"static permittivity": 14.2, "electronic permittivity": 3.95, "refractive index": 1.99, "birefringence": 0.116}, "details": {"static permittivity": "a mean over directions, with 20.8 along a, 7.94 along b and 13.7 along c of the calculated Pbcn cell", "electronic permittivity": "a mean over directions, with 3.81 along a, 3.79 along b and 4.26 along c of the calculated Pbcn cell", "refractive index": "a mean over directions, with 1.95 along a, 1.95 along b and 2.06 along c of the calculated Pbcn cell"}, "vCPU_hours": 14, "longest_run": "r²SCANh DFPT Γ-point phonons with their ground state (32 atoms, 8 k-points): 31 min on 16 vCPUs (AMD EPYC)"}]}, "notes_on_the_results": {"notes_on_several_methods": [{"methods": ["B3LYP", "HSE06", "HSE06+D3", "HSEsol", "PBE0", "r²SCAN0", "r²SCANh"], "note": "The field's k-mesh was a little too coarse. So the response is corrected by two thirds of the change that r²SCAN shows from that mesh to a converged one, since HSE06's electronic permittivity changed by about that share in our tests."}]}}